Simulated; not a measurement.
{"property": "core-level binding energies and their shifts (XPS)", "surface": "amorphous HfO₂ with 6.7 OH per nm²", "species": "What this step leaves on the surface.", "step": "First ligand exchange, on amorphous HfO₂ with 6.7 OH per nm²: HfCl₄ binds at O–H and loses Cl as HCl", "equation": "O–H* + HfCl₄ → O–HfCl₃* + HCl", "notation": "A star marks what is bound to the surface.", "molecules": ["HfCl₄, hafnium tetrachloride", "HCl, hydrogen chloride"], "structure_from": "r²SCAN+rVV10 in our DFT code relaxed it, after a search with a learned potential. In that functional the step's energy is -1.53 eV, where a negative one is downhill. That doesn't show that the step occurs, and the product may have lower forms.", "series": ["Core levels after a step on several surfaces: HfCl₄ binds at X–H and loses Cl as HCl, changing the surface", "Core levels after a step on amorphous HfO₂ with 6.7 OH per nm²: MCl₄ binds at O–H and loses Cl as HCl, changing the central atom M", "Core levels after a step on amorphous HfO₂ with 6.7 OH per nm²: HfL₄ binds at O–H and loses L as HL, changing the ligand L"], "slab": "The slab was cut from a glass that the learned potential PET-MAD-S 1.6 quenched from the melt, and that r²SCAN+rVV10 relaxed to zero stress. Its lower part is held, and carries three split water molecules. That potential placed the water, and annealed the slab, and r²SCAN+rVV10 then chose among several forms. Here its cell has 63 O, 29 Hf, 13 H and 3 Cl in all, on 1.19 nm², which makes 0.84 of the added species per nm². This is one patch of 1.2 nm² of one glass, whose sites differ from each other and from other patches'.", "definition": "A binding energy is the energy that takes one electron out of that atom's core shell, with the other electrons relaxed and the nuclei held, as in the main line of an X-ray photoelectron spectrum (XPS). It counts from the clean face's vacuum level, with the substrate's own lines held where they are on the clean face, as spectra are aligned in practice. A measured spectrum counts from the sample's Fermi level, and so lies several eV lower, so it's the distances between the lines here, the substrate's included, that compare with one. A shift is this line less the other, so that a positive one is a higher binding energy. Its initial-state part is the change in the depth of the shell's Kohn–Sham level without a hole, and its final-state part is the rest, which is negative where the hole is better screened. Satellites, multiplets and vibrations are left out.", "method": "Plane-wave PAW DFT in VASP 6.6.1, in r²SCAN, HSE06 and PBEsol, all on that one structure, with a cutoff of 450 eV, real-space projectors, Gaussian smearing of 0.05 eV, the Γ point, and the Coulomb kernel cut off across the vacuum. The PAW files are O, Hf_sv_GW, H and Cl_GW. Each energy is the difference of two self-consistent total energies, with and without the hole (ΔSCF). The hole is spherical and has no spin, and the rest of the core is frozen. The runs have no spin. The electron leaves the slab. Our own classical correction turns the thin slab, with a hole in every cell, into a thick solid with one hole. It treats the hole as a charge in a layered dielectric (after Komsa and Pasquarello, Phys. Rev. Lett. 110, 095505, 2013), whose permittivity is the slab's own answer to a field in r²SCAN. With a hole the bands' fillings are held, with few or no empty bands, so VASP's warnings of too few bands and of their order are expected. The energy is minimised until a step gains under 3 meV, or for at most 16 steps (twice, if those still gain over 30), in PBEsol from the ground state's orbitals, and then in each other functional from the last one's. That aims at the state which grows out of the ground state, though where the hole pulls an empty level down, electrons can drift into it. Charges are Bader's, from critic2, and count the hole's own. They're only a rough guide to a shift, since a hole makes its atom's basin swell, and the border between two atoms of one element moves easily. So a species' gain of Bader electrons overstates what the hole draws from the slab, most of all where its atom is bonded to the surface. A bond here is a distance within about 0.4 Å of the sum of two covalent radii.", "scale": "The calculation gives only differences, so each functional is made to match one measured line of each element, which no shift depends on: Hf 4f7/2 at 14.2 eV from the Fermi level in hafnium (as given by the X-Ray Data Booklet), with HSE06 made to match r²SCAN on HfCl4 gas instead; Cl 2p3/2 at 207.39 eV in HCl gas (as given by Beach, 1985); O 1s at 539.9 eV in H2O gas (as given by Ozaki et al., 2016). ", "known_errors": "Our lab check was on OH, water and small molecules on oxides, half of them on TiO₂. r²SCAN missed 14 measured shifts between two lines of one element in one sample by 0.30 eV on average, or 11% of their mean size (HSE06 by 0.31 eV and PBEsol by 0.29 eV), and by 1.1 at most, and had the right sign in 14 of the 14 of 0.2 eV or more. It missed 4 distances between lines of unlike elements by 0.34 eV on average, or 0.16% (HSE06 by 0.26 eV and PBEsol by 0.53 eV), and by 0.5 at most. That met our own marks. It had no case like this one, with such a species on this sort of substrate, so these values' errors may be larger. A transition metal's own line in a compound is less sure: r²SCAN missed 6 measured shifts of Ti, Cr, Fe and Co between gases by 0.45 eV on average, or 18% (HSE06 by 0.30 eV). The scale of Hf is set in a metallic crystal, and carries over to other materials less well. On such scales r²SCAN's binding energies of gases were off from measurements by -0.1 to +0.1 eV for Sn, -1.2 to -0.3 eV for Ti, -1.1 to -0.3 eV for Cr, +0.3 to +0.4 eV for Fe and +0.2 to +0.9 eV for Co (at most 0.3%), and no other element was tested. A distance between such a line and another element's has that error too, and shifts between like compounds should be surer. On the molecules by which we chose the PAW files, r²SCAN's shifts differed on average from those of all-electron PySCF, whose whole core relaxes, by 0.04 eV for Hf (2%; 3 molecules; 0.25 eV in the final-state part alone), 0.09 eV for Cl (3%; 7 molecules; 0.03 eV in the final-state part alone) and 0.03 eV for O (2%; 8 molecules; 0.05 eV in the final-state part alone). In tests on a few insulators and semiconductors, a line moved by 0.03 eV on average and 0.16 at most with the holes twice as far apart, at the same coverage (21 holes, in PBEsol); by 0.03 eV on average and 0.10 at most with a thicker slab (9 holes, in PBEsol); by 0.01 eV on average and 0.08 at most with a finer k-mesh (15 holes, in PBEsol); by 0.03 eV on average and 0.13 at most with a cutoff of 600 eV and exact projectors (9 holes, in r²SCAN). Between our thin slabs of one compound, the distance of the substrate's own lines from each other varies by up to about 0.4 eV (0.7 in SrTiO₃). No shift of a surface species from a free molecule was checked against measurements, and such a one also has the error of the face's vacuum level. The lines are for this coverage, and include the field of the species in the other cells. In three PBEsol tests outside metals, a quarter of the coverage moved a line by 0.14 to 0.37 eV, or 14 to 27% of the species' change to the vacuum level. A line also depends on its structure: bonds 0.02 Å shorter moved one molecule's Hf 4f by 0.22 eV.", "substrate": {"about": "Its own lines are of a hole on one atom near the clean slab's middle, which is only 6 Å under its outermost atoms, moved by their initial-state shifts to the mean of that element's atoms there.", "binding_energy_eV": {"Hf 4f7/2": {"r²SCAN": 20.53, "HSE06": 20.5, "PBEsol": 20.19}, "O 1s": {"r²SCAN": 534.35, "HSE06": 534.35, "PBEsol": 534.51}}, "standard_deviation_of_those_atoms'_levels_in_r²SCAN_eV": {"Hf": 0.2, "O": 0.3}, "electronic_permittivity_in_the_slab's_middle_in_r²SCAN": 4.4, "change_of_the_vacuum_level_from_the_clean_face's_in_r²SCAN_eV": 1.28}, "lines": [{"line": "Hf 4f7/2", "atom": "Hf1", "which_is": "Hf in Cl3Hf, bonded to 3 Cl, and to 2 O of the surface", "atoms_like_it_with_itself": 1, "bond_lengths_ang": {"Cl": [2.35, 2.45, 2.47], "surface O": [1.86, 2.12]}, "height_over_the_clean_face's_outermost_heavy_atom_ang": 0.4, "binding_energy_eV": {"r²SCAN": 21.22, "HSE06": 21.22, "PBEsol": 20.83}, "shifts": [{"from": "the substrate's own line", "eV": {"r²SCAN": 0.69, "HSE06": 0.72, "PBEsol": 0.64}, "initial-state_part_in_r²SCAN_eV": 0.37, "final-state_part_in_r²SCAN_eV": 0.32}, {"from": "free HfCl4's Hf bonded to 4 Cl", "eV": {"r²SCAN": -3.05, "HSE06": -3.05, "PBEsol": -3.06}, "initial-state_part_in_r²SCAN_eV": -2.1, "final-state_part_in_r²SCAN_eV": -0.95}], "in_r²SCAN": {"bader_charge_without_and_with_the_hole_e": [2.45, 2.52], "species'_gain_of_bader_electrons_with_the_hole": 0.4, "correction_for_the_hole's_images_already_included_eV": 2.98}}, {"line": "Cl 2p3/2", "atom": "Cl2", "which_is": "Cl in Cl3Hf, bonded to Hf, and to Hf of the surface", "atoms_like_it_with_itself": 1, "bond_lengths_ang": {"Hf": [2.47], "surface Hf": [2.88]}, "height_over_the_clean_face's_outermost_heavy_atom_ang": -0.5, "binding_energy_eV": {"r²SCAN": 203.26, "HSE06": 203.29, "PBEsol": 203.26}, "shifts": [{"from": "free HfCl4's Cl bonded to Hf", "eV": {"r²SCAN": -2.87, "HSE06": -2.86, "PBEsol": -2.88}, "initial-state_part_in_r²SCAN_eV": -1.74, "final-state_part_in_r²SCAN_eV": -1.13}], "in_r²SCAN": {"bader_charge_without_and_with_the_hole_e": [-0.68, 0.05], "species'_gain_of_bader_electrons_with_the_hole": 0.17, "correction_for_the_hole's_images_already_included_eV": 2.86}}, {"line": "Cl 2p3/2", "atom": "Cl3", "which_is": "Cl in Cl3Hf, bonded to Hf", "atoms_like_it_with_itself": 2, "bond_lengths_ang": {"Hf": [2.35]}, "height_over_the_clean_face's_outermost_heavy_atom_ang": 2.6, "binding_energy_eV": {"r²SCAN": 203.13, "HSE06": 203.17, "PBEsol": 203.14}, "shifts": [{"from": "free HfCl4's Cl bonded to Hf", "eV": {"r²SCAN": -3.0, "HSE06": -2.98, "PBEsol": -2.99}, "initial-state_part_in_r²SCAN_eV": -2.15, "final-state_part_in_r²SCAN_eV": -0.85}], "in_r²SCAN": {"bader_charge_without_and_with_the_hole_e": [-0.65, 0.1], "species'_gain_of_bader_electrons_with_the_hole": 0.21, "range_of_the_like_atoms'_initial-state_shifts_from_this_one_eV": [0.0, 0.34], "correction_for_the_hole's_images_already_included_eV": 3.22}}, {"line": "O 1s", "atom": "O4", "which_is": "surface O bonded to H and Hf, and to Hf of the species", "atoms_like_it_with_itself": 1, "bond_lengths_ang": {"H": [0.96], "Hf": [2.13], "species Hf": [2.12]}, "height_over_the_clean_face's_outermost_heavy_atom_ang": -1.5, "binding_energy_eV": {"r²SCAN": 536.65, "HSE06": 536.68, "PBEsol": 536.59}, "shifts": [{"from": "the substrate's own line", "eV": {"r²SCAN": 2.3, "HSE06": 2.33, "PBEsol": 2.08}, "initial-state_part_in_r²SCAN_eV": 1.28, "final-state_part_in_r²SCAN_eV": 1.02}], "in_r²SCAN": {"bader_charge_without_and_with_the_hole_e": [-1.35, -0.84], "correction_for_the_hole's_images_already_included_eV": 2.76}}, {"line": "Hf 4f7/2", "atom": "Hf5", "which_is": "surface Hf bonded to 6 O, and to Cl of the species", "atoms_like_it_with_itself": 1, "bond_lengths_ang": {"O": [2.04, 2.04, 2.11, 2.13, 2.17, 2.23], "species Cl": [2.88]}, "height_over_the_clean_face's_outermost_heavy_atom_ang": -3.1, "binding_energy_eV": {"r²SCAN": 21.07, "HSE06": 21.07, "PBEsol": 20.67}, "shifts": [{"from": "the substrate's own line", "eV": {"r²SCAN": 0.54, "HSE06": 0.57, "PBEsol": 0.48}, "initial-state_part_in_r²SCAN_eV": 0.48, "final-state_part_in_r²SCAN_eV": 0.06}], "in_r²SCAN": {"bader_charge_without_and_with_the_hole_e": [2.65, 2.79], "correction_for_the_hole's_images_already_included_eV": 2.54}}, {"line": "O 1s", "atom": "O6", "which_is": "surface O bonded to Hf, and to Hf of the species", "atoms_like_it_with_itself": 1, "bond_lengths_ang": {"Hf": [2.04], "species Hf": [1.86]}, "height_over_the_clean_face's_outermost_heavy_atom_ang": 0.0, "binding_energy_eV": {"r²SCAN": 534.69, "HSE06": 534.68, "PBEsol": 534.8}, "shifts": [{"from": "the substrate's own line", "eV": {"r²SCAN": 0.34, "HSE06": 0.33, "PBEsol": 0.29}, "initial-state_part_in_r²SCAN_eV": 0.07, "final-state_part_in_r²SCAN_eV": 0.27}], "in_r²SCAN": {"bader_charge_without_and_with_the_hole_e": [-1.2, -0.71], "correction_for_the_hole's_images_already_included_eV": 2.9}}], "agreement_of_the_functionals": {"shifts_whose_sign_they_agree_on": 7, "shifts_whose_sign_they_disagree_on": 0, "their_mean_span": "0.07 eV, or 4% of the shifts' mean size"}, "clean_face's_top_atoms'_binding_energies_in_r²SCAN_eV": ["O bonded to H and 2 Hf, 2.6 Å deep: 535.39", "O bonded to H and 2 Hf, 1.3 Å deep: 536.52", "Hf bonded to 6 O, 3.3 Å deep: 20.79", "O bonded to H and Hf, 1.5 Å deep: 535.20", "Hf bonded to 7 O, 3.3 Å deep: 20.74", "O bonded to 3 Hf, 3.4 Å deep: 534.43", "O bonded to 4 Hf, 3.5 Å deep: 533.94", "O bonded to 4 Hf, 3.2 Å deep: 534.44"], "structure": {"about": "In Å, with z along the outward normal. The atoms with lines are numbered, and the rest of the species and the slab's nearest atoms follow.", "cell_ang": [[11.045, 0.0, 0.0], [-0.301, 10.819, 0.0], [0.0, 0.0, 26.0]], "atoms": ["Hf1 0.00 0.00 0.00", "Cl2 1.93 -1.23 -0.91", "Cl3 0.75 -0.08 2.23", "O4 0.37 0.95 -1.86", "Hf5 1.25 -0.12 -3.48", "O6 -1.29 -1.31 -0.34", "Cl -1.39 2.01 0.24", "H -0.22 1.68 -2.09", "Hf -2.07 -2.05 -2.07", "O 0.57 0.10 -5.38", "O 3.27 0.10 -3.31", "O -0.42 -1.35 -3.07", "O 2.06 -2.04 -4.09", "O 1.69 2.00 -4.00", "H -0.51 -1.79 -3.98", "H -3.14 0.27 -0.91", "H -0.63 -3.76 -0.51", "H -0.04 3.55 -1.29", "O -3.28 -0.25 -1.70", "O -1.15 -3.88 -1.30", "O 0.05 4.12 -2.06", "Hf 4.01 -1.60 -4.30", "H -3.58 3.87 -1.35", "Hf 1.17 1.94 -6.11", "Hf 3.94 1.86 -4.12", "O -0.45 -2.49 -5.26", "O -3.87 -3.16 -1.63", "O -3.09 3.95 -2.17", "O 3.19 1.36 -6.08"]}, "run_times": ["the ground state of a slab in VASP, in PBEsol and then r²SCAN and then HSE06, with its answer to a field (108 atoms): 2,279 s on 16 vCPUs (AMD EPYC).", "a core hole of a slab in VASP, in PBEsol and then r²SCAN and then HSE06, 6 runs (108 atoms): 1,131 to 1,607 s each on 16 vCPUs (AMD EPYC, Intel Xeon)."]}